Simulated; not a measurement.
{"formula": "Mn2O3", "space_group": "R-3", "property": "electric field gradients and quadrupole couplings", "method": {"name": "r²SCAN+U (U = 1.7 eV on Mn)", "program": "dft", "known_error": "In our tests on 74 crystals, none a known magnet or with a U, 83 quadrupole couplings lay typically 10% from the measured ones, but small ones can be far off, and in four salts with nearly degenerate d orbitals Fe's Mössbauer splittings were mostly 1.6 to 3 times too large."}, "notes": ["The gradients are for atoms at rest. Vzz is the tensor's principal value of largest size. A coupling is the size of eQVzz/h, for the isotope's tabulated quadrupole moment Q (Stone, IAEA, INDC(NDS)-0833, 2021). A site's number counts its element's sites in the structure's order.", "The gradients are those of the magnetic state, whose order, uneven filling of the orbitals or slight distortion can give a site a gradient or an asymmetry that the structure's symmetry forbids. Where it makes a site's atoms differ, the largest is given. An NQR line leaves out the hyperfine field of that order, which would split it.", "The remaining notes are on the crystal's structure and ground state.", "A real form can lie above another if it is made at high pressure or temperature. DFT can also misrank two forms, as r²SCAN puts rutile above anatase, and hcp Co above bcc.", "In our tests on oxides of divalent Mn or Ni, the gap in r²SCAN with a U was mostly too narrow, by up to 1.8 eV.", "r²SCAN+U can choose the wrong magnetic order, or give one to a crystal that really has none."], "caution": "Some of these results are doubtful; see the notes after them.", "values": {"sites": {"Mn1": {"Vzz_1e21_V_per_m2": -4.84, "asymmetry": 0.0, "Vzz_axis": "along c", "isotope": "55Mn", "quadrupole_coupling_size_MHz": 38.6, "highest_NQR_line_MHz": 11.6}, "Mn2": {"Vzz_1e21_V_per_m2": -4.85, "asymmetry": 0.0, "Vzz_axis": "along c", "isotope": "55Mn", "quadrupole_coupling_size_MHz": 38.7, "highest_NQR_line_MHz": 11.6}, "Mn3": {"Vzz_1e21_V_per_m2": 0.34, "asymmetry": 0.0, "Vzz_axis": "along c", "isotope": "55Mn", "quadrupole_coupling_size_MHz": 2.7, "highest_NQR_line_MHz": 0.809}, "Mn4": {"Vzz_1e21_V_per_m2": 2.28, "asymmetry": 0.0, "Vzz_axis": "along c", "isotope": "55Mn", "quadrupole_coupling_size_MHz": 18.2, "highest_NQR_line_MHz": 5.46}, "Mn5": {"Vzz_1e21_V_per_m2": -1.17, "asymmetry": 0.0, "Vzz_axis": "along c", "isotope": "55Mn", "quadrupole_coupling_size_MHz": 9.36, "highest_NQR_line_MHz": 2.81}, "Mn6": {"Vzz_1e21_V_per_m2": 6.02, "asymmetry": 0.26, "Vzz_axis": "at 83° to its shortest bond (to O)", "isotope": "55Mn", "quadrupole_coupling_size_MHz": 48.0, "highest_NQR_line_MHz": 14.2}, "Mn7": {"Vzz_1e21_V_per_m2": 6.32, "asymmetry": 0.27, "Vzz_axis": "at 83° to its shortest bond (to O)", "isotope": "55Mn", "quadrupole_coupling_size_MHz": 50.4, "highest_NQR_line_MHz": 14.9}, "Mn8": {"Vzz_1e21_V_per_m2": 6.75, "asymmetry": 0.27, "Vzz_axis": "at 86° to its shortest bond (to O)", "isotope": "55Mn", "quadrupole_coupling_size_MHz": 53.9, "highest_NQR_line_MHz": 15.9}, "Mn9": {"Vzz_1e21_V_per_m2": 2.67, "asymmetry": 0.75, "Vzz_axis": "towards a neighbouring O", "isotope": "55Mn", "quadrupole_coupling_size_MHz": 21.3, "highest_NQR_line_MHz": 5.88}, "Mn10": {"Vzz_1e21_V_per_m2": 2.56, "asymmetry": 0.63, "Vzz_axis": "towards a neighbouring O", "isotope": "55Mn", "quadrupole_coupling_size_MHz": 20.4, "highest_NQR_line_MHz": 5.74}, "O1": {"Vzz_1e21_V_per_m2": -6.78, "asymmetry": 0.69, "isotope": "17O", "quadrupole_coupling_size_MHz": 4.19, "highest_NQR_line_MHz": 1.17}, "O2": {"Vzz_1e21_V_per_m2": -6.6, "asymmetry": 0.72, "isotope": "17O", "quadrupole_coupling_size_MHz": 4.09, "highest_NQR_line_MHz": 1.13}, "O3": {"Vzz_1e21_V_per_m2": -6.42, "asymmetry": 0.87, "isotope": "17O", "quadrupole_coupling_size_MHz": 3.97, "highest_NQR_line_MHz": 1.07}, "O4": {"Vzz_1e21_V_per_m2": -5.78, "asymmetry": 0.71, "isotope": "17O", "quadrupole_coupling_size_MHz": 3.58, "highest_NQR_line_MHz": 0.993}, "O5": {"Vzz_1e21_V_per_m2": -6.26, "asymmetry": 0.62, "isotope": "17O", "quadrupole_coupling_size_MHz": 3.87, "highest_NQR_line_MHz": 1.09}, "O6": {"Vzz_1e21_V_per_m2": -5.73, "asymmetry": 0.63, "isotope": "17O", "quadrupole_coupling_size_MHz": 3.55, "highest_NQR_line_MHz": 0.997}, "O7": {"Vzz_1e21_V_per_m2": -6.45, "asymmetry": 0.46, "isotope": "17O", "quadrupole_coupling_size_MHz": 3.99, "highest_NQR_line_MHz": 1.15}, "O8": {"Vzz_1e21_V_per_m2": -6.68, "asymmetry": 0.42, "isotope": "17O", "quadrupole_coupling_size_MHz": 4.13, "highest_NQR_line_MHz": 1.2}}}, "structure": {"cell": {"a": 10.358, "c": 25.872}, "sites": [["Mn", "3a", 0, 0, 0], ["Mn", "3b", 0, 0, 0.5], ["Mn", "6c", 0, 0, 0.1125], ["Mn", "6c", 0, 0, 0.2659], ["Mn", "6c", 0, 0, 0.3847], ["Mn", "9d", 0.5, 0, 0.5], ["Mn", "9e", 0.5, 0, 0], ["Mn", "18f", 0.0013, 0.4986, 0.7516], ["Mn", "18f", 0.0108, 0.5044, 0.3735], ["Mn", "18f", 0.0186, 0.5063, 0.8727], ["O", "18f", 0.0087, 0.1512, 0.4302], ["O", "18f", 0.0124, 0.1546, 0.6601], ["O", "18f", 0.0125, 0.1648, 0.1487], ["O", "18f", 0.0084, 0.1519, 0.9336], ["O", "18f", 0.0372, 0.4054, 0.6938], ["O", "18f", 0.0369, 0.2942, 0.5241], ["O", "18f", 0.0413, 0.228, 0.7746], ["O", "18f", 0.044, 0.252, 0.2734]], "relaxed_in": "r²SCAN+U (U = 1.7 eV on Mn)", "starting_structure": "a measured one from the Crystallography Open Database"}, "ground_state": {"method": "r²SCAN+U", "program": "dft", "energy_above_hull_meV_per_atom": 64, "magnetic_order": "ferrimagnetic"}, "notes_on_the_results": {"notes": ["By Löwdin's projections, Mn6's d orbitals hold 5.02 electrons, and dxy + dx²−y² − (dxz + dyz)/2 − dz² is −0.27, with z along the axis of Vzz; Mn7's d orbitals hold 5.02 electrons, and dxy + dx²−y² − (dxz + dyz)/2 − dz² is −0.26, with z along the axis of Vzz; Mn8's d orbitals hold 5.02 electrons, and dxy + dx²−y² − (dxz + dyz)/2 − dz² is −0.26, with z along the axis of Vzz. These counts move charge from anions to cations, so they compare only between sites with like neighbours, and to about 0.03 electron. A positive imbalance makes Vzz more positive, but uneven p orbitals, which aren't counted, often outweigh it.", "Where the asymmetry is near 1, Vzz's sign and axis say little.", "The remaining notes are on the crystal's structure and ground state.", "The crystal lies 64 meV per atom above another structure of this formula, a measured one (COD 9007520) in space group Pbca.", "The electrons with a U may settle in several states, and this is the lowest that a search found in this cell."]}, "run_times": {"this_property": ["r²SCAN+U single point with electric field gradients (80 atoms, 4×4×4 k-mesh, spin-polarised): 3.6 min on 16 vCPUs (AMD EPYC).", "r²SCAN+U single point (80 atoms, 4×4×4 k-mesh, spin-polarised): 4.8 min on 16 vCPUs (AMD EPYC).", "Together these used 2.2 vCPU-hours."]}}